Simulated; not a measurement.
{"reaction": "[Hf(OH)₂(H₂O)₆]²⁺ + C₄H₆O₆ ⇌ [Hf(C₄H₄O₆)(H₂O)₆]²⁺ + 2 H₂O", "what": "Exchange of hydroxide, oxide or water for C₄H₆O₆, to give Hf(IV) with 1 × L-tartrate, at a net charge of +2", "ligand": {"name": "L-tartrate", "as_a_neutral_molecule": "C₄H₆O₆", "SMILES_without_its_movable_protons,_and_with_its_donors_numbered": "[O-:2]C(=[O:3])[C@H]([O-:1])[C@@H]([O-:6])C([O-:4])=[O:5]"}, "about": "An equilibrium in water at 25 °C and infinite dilution, of the sort that decides what wet etches, cleans and polishes dissolve and keep in solution. A complex here has one central atom, and is given in its lowest form found, with whatever number of bound waters that has. Ions and ligands are crossed to fill series, so many of these species would really precipitate, polymerise or react further, or form too slowly to be seen, and none of that is considered.", "series": ["Exchange of hydroxide, oxide or water for C₄H₆O₆, to give M(IV) with 1 × L-tartrate, at a net charge of +2", "Exchange of hydroxide, oxide or water for L, with a charge of 0, to give Hf(IV) with 1 × L, at a net charge of +2", "Exchange of hydroxide, oxide or water for C₄H₆O₆, to give Hf(IV) with n × L-tartrate, at a net charge of +2", "Exchange of hydroxide, oxide or water for C₄H₆O₆, to give Hf(IV) with 1 × L-tartrate, at a net charge of q"], "method": {"solvent": "There are two models of the water, both inside a continuum. The fuller one gives each solute 12 explicit outer waters, beyond any that are bound to its centre. The other has no outer waters. The continuum has no hydrogen bonds, and hydrates small or highly charged ions too weakly, so without outer waters a reaction that neutralises charge is often too favourable by many powers of ten.", "structures": "The learned potential OrbMol-v2, with a cheap continuum and corrections from DFT, searched the number of bound waters, the donors, the protons' places, the shape and the conformation. The lowest forms were then relaxed in B3LYP-D4 by PySCF, in C-PCM water with SMD's radii, with def2-SVP on H to F, def2-TZVP on heavier atoms (less the main groups' f functions), and diffuse functions on N, chalcogens and halogens. They were ranked by their free energy in ωB97M-V, the main method, less 8 kJ/mol for each bound water, which is our estimate of its gain from outer waters. The lowest was given outer waters, as were any close second and any likely form with one or two more bound waters, which may last only among outer ones. The lowest of those was then taken, by that method and the potential's vibrations, or by DFT's own where those were in doubt. It's used in every method. The model with no outer waters uses the form from which that cluster was begun, which needn't be its own lowest. Except under its clusters, a species is described below as it is with no outer waters.", "outer_waters": "The learned potential searched about 250 arrangements of the outer waters on that form, and B3LYP-D4 relaxed the whole of the likeliest cluster in which the solute keeps its protons and ligands. Its vibrations are from one-sided differences of DFT's forces, less the potential's estimate of their anharmonic error. A solute X has the chemical potential of X(H₂O)₁₂, less that of (H₂O)₁₂ at a twelfth of the liquid's concentration. One minimum so stands for the liquid's many arrangements. Bound waters may come off as it relaxes, which leaves more than 12 outer ones, and those further ones are subtracted at water's own chemical potential. The solute's conformation isn't searched again among the waters, so it may keep an inner hydrogen bond that they would really open. A free ligand, or an ion with only water's ligands, usually has the mean of two or three independent searches. Any CCSD(T) value with outer waters is ωB97M-V's, plus what CCSD(T) changes in the reaction without them, in which each proton is for this counted as H₃O⁺ less H₂O. There is none if a species has another form among the waters.", "free_energies": "All methods share the terms for nuclear motion: a rigid rotor with B3LYP-D4's unscaled harmonic vibrations, from differences of its forces, with Grimme's free-rotor entropy for modes under about 100 cm⁻¹. Small imaginary wavenumbers, which waters' nearly free turns often give, count as real. The terms include the spin's multiplicity and the symmetry number, which for a complex and its clusters is that of its donors on the nearest ideal polyhedron, halved if it's chiral and its ligand isn't. A linear complex has the whole molecule's, if that is larger. Other forms, conformers and orbital degeneracy aren't counted. Solutes are at 1 mol/L, and water is the pure liquid.", "stand_ins": "So it searched again, with a closed-shell element standing in for the centre, for the outer waters of [Hf(OH)₂(H₂O)₆]²⁺, and for the outer waters of [Hf(C₄H₄O₆)(H₂O)₆]²⁺. DFT relaxed both results with the real element, and the second was taken if it was clearly lower or a new form.", "energies": "Final energies are single points by PySCF, in the def2-TZVPD basis with density fitting, in SMD's continuum of water at 25 °C, with SMD18's radii for Br and I and at least 2 Å for each metal. Elements past Kr have def2's scalar-relativistic core potentials, and there is no other relativity, no spin–orbit coupling and no counterpoise correction. The second continuum is C-PCM, with 1.2 times the van der Waals radii (1.32 Å for H, and at least 2.4 Å for metals) and no surface tensions. The values in a vacuum are on the same structures. There most ions with two or more negative charges don't bind their last electrons, which only the basis holds in.", "water": "With outer waters, a water molecule's chemical potential is the step from (H₂O)₁₂ to (H₂O)₁₃, by the means of about 16 searches of each. Without them, it's that of one molecule in the continuum, at 55.34 mol/L.", "properties": "Charges, spins and Wiberg's bond orders are of ωB97M-V's orbitals in SMD, in intrinsic atomic orbitals that are built on the free atoms' Hartree–Fock orbitals. The frontier levels are that calculation's too, where the lowest empty one is often a diffuse state, and the dipole is about the centre of mass.", "tests": "Of 464 species that were searched again with twice the starts, 13 came out over 14 kJ/mol lower with outer waters, which is 2.5 powers of ten in a constant, and 13 as much higher. The largest fall was 25 kJ/mol. Of 925 searches of outer waters on ions that had several, 1 ended over 25 kJ/mol above their middle one, or the lower of two. Such a stray is left out, but wouldn't be noticed in a complex with a ligand, which nearly always has only one. In 189 reactions with no outer waters, ωB97M-V/def2-QZVPPD was 2.9 kJ/mol from the main method on average (4.2% of their free energies' mean size). In 189 reactions with no outer waters, ωB97M-V by Psi4 was 0.9 kJ/mol from the main method on average (1.3% of their free energies' mean size).", "runs": "The runs below include those on rival forms, whose warnings needn't apply to the forms that are used."}, "results": [{"model": "with 12 outer waters", "equation": "[Hf(OH)₂(H₂O)₆]²⁺ + C₄H₆O₆ ⇌ [Hf(C₄H₄O₆)(H₂O)₆]²⁺ + 2 H₂O", "known_error": "We found too few measured constants of this sort to check it. As a rough guide, this is the check of our binding constants. Against 553 binding constants that were measured, or follow from measured constants, ωB97M-V's values with 12 outer waters were 2.5 powers of ten off on average (50% of their mean size), with a mean error of +1.8.", "scatter": "Independent searches of one solute's outer waters scatter by about 6 kJ/mol, which here is a standard deviation of about 1.4 in the value.", "log₁₀ K of exchange": {"ωB97M-V": 8.7, "PBE0-D3(BJ)": 9.5, "r²SCAN-D4": 7.5}, "agreement": "The 3 methods agree in sign, and span 2.0, or 23% of ωB97M-V's value. They share the structures and the model of the water, whose errors aren't in that spread."}, {"model": "with no outer waters", "equation": "[Hf(OH)₂(H₂O)₆]²⁺ + C₄H₆O₆ ⇌ [Hf(C₄H₄O₆)(H₂O)₆]²⁺ + 2 H₂O", "known_error": "We found too few measured constants of this sort to check it. As a rough guide, this is the check of our binding constants. Against 553 binding constants that were measured, or follow from measured constants, ωB97M-V's values with no outer waters were 9.3 powers of ten off on average (185% of their mean size), with a mean error of +9.3.", "log₁₀ K of exchange": {"ωB97M-V": 7.7, "PBE0-D3(BJ)": 8.1, "r²SCAN-D4": 7.0, "LC-ωPBE-D3(BJ)": 8.7}, "agreement": "The 4 methods agree in sign, and span 1.7, or 22% of ωB97M-V's value. They share the structures and the model of the water, whose errors aren't in that spread.", "in_another_continuum": {"ωB97M-V in C-PCM": 5.0}}], "free_energy's_parts_kJ_per_mol": {"ωB97M-V energy in a vacuum": 66.8, "ωB97M-V SMD solvation": -110.8, "B3LYP-D4 nuclear motion, with spin and symmetry": 0.4, "total with no outer waters": -43.7, "ωB97M-V change to the model with outer waters": -5.7, "total with 12 outer waters": -49.4}, "species": [{"species": "[Hf(OH)₂(H₂O)₆]²⁺", "spin": "singlet", "coordination_number": 8, "shape": "dodecahedral", "bonds_to_the_centre": [{"donor": "OH", "B3LYP-D4_lengths_Å": [2.014, 2.015], "ωB97M-V_bond_orders": [0.83, 0.83]}, {"donor": "H₂O", "B3LYP-D4_lengths_Å": [2.299, 2.301, 2.313, 2.314, 2.368, 2.37], "ωB97M-V_bond_orders": [0.34, 0.34, 0.34, 0.34, 0.3, 0.3]}], "ωB97M-V_charges_e": {"Hf": 1.75, "H₂O, on average": 0.2, "OH, on average": -0.47}, "most_positive_proton": {"on": "O", "ωB97M-V_charge_e": 0.444, "B3LYP-D4_bond_length_Å": 0.971}, "ωB97M-V_levels_eV": {"highest filled": -10.858, "lowest empty": 0.367}, "ωB97M-V_dipole_D": 13.22, "ωB97M-V_SMD_solvation_energy_kJ_per_mol": -984.5, "B3LYP-D4_zero_point_energy_kJ_per_mol": 460.3, "symmetry_number": 1.0, "searched": {"relaxations by the learned potential": 264, "constitutions ranked by DFT": 10, "forms that DFT began to relax": 6}, "other_forms": [{"form": "[Hf(OH)₂(H₂O)₅]²⁺", "spin": "singlet", "shape": "pentagonal bipyramidal", "donors": {"H₂O": 5, "OH": 2}, "free_energy_above_it_with_no_outer_waters_kJ_per_mol": {"ωB97M-V": -10.1, "PBE0-D3(BJ)": -17.0, "r²SCAN-D4": -9.5, "LC-ωPBE-D3(BJ)": -16.7}}, {"form": "[Hf(OH)₂(H₂O)₄]²⁺", "spin": "singlet", "shape": "octahedral", "donors": {"OH": 2, "H₂O": 4}, "free_energy_above_it_with_no_outer_waters_kJ_per_mol": {"ωB97M-V": -8.2, "PBE0-D3(BJ)": -18.9, "r²SCAN-D4": -3.6, "LC-ωPBE-D3(BJ)": -21.2}}], "forms_compared_with_outer_waters": {"about": "Each is from its own search, and as DFT left it. Their free energies are by ωB97M-V and the learned potential's vibrations, and are unsure by about 10 kJ/mol. ", "forms": [{"form": "[Hf(OH)₂(H₂O)₆]²⁺", "spin": "singlet", "shape": "dodecahedral", "donors": {"H₂O": 6, "OH": 2}, "free_energy_kJ_per_mol": 0}, {"form": "[Hf(OH)₂(H₂O)₅]²⁺", "spin": "singlet", "shape": "capped trigonal prismatic", "donors": {"H₂O": 5, "OH": 2}, "free_energy_kJ_per_mol": 2}]}, "its_clusters_with_outer_waters": [{"hydrogen_bonds_given_to_the_outer_waters": 8, "hydrogen_bonds_taken_from_them": 2, "ωB97M-V_charge_on_them_e": 0.48, "B3LYP-D4_bonds_to_the_centre_Å": {"OH": [2.056, 2.064], "H₂O": [2.227, 2.276, 2.305, 2.316, 2.347, 2.364]}, "ωB97M-V_chemical_potential_less_that_with_no_outer_waters_kJ_per_mol": -42.9}, {"hydrogen_bonds_given_to_the_outer_waters": 10, "hydrogen_bonds_taken_from_them": 3, "ωB97M-V_charge_on_them_e": 0.54, "B3LYP-D4_bonds_to_the_centre_Å": {"OH": [2.065, 2.069], "H₂O": [2.242, 2.246, 2.3, 2.319, 2.34, 2.371]}, "ωB97M-V_chemical_potential_less_that_with_no_outer_waters_kJ_per_mol": -46.0}]}, {"species": "C₄H₆O₆", "spin": "singlet", "the_ligands'_movable_protons_are_on": {"carboxyl O": 2, "alcohol O": 2}, "most_positive_proton": {"on": "O", "ωB97M-V_charge_e": 0.438, "B3LYP-D4_bond_length_Å": 0.977}, "ωB97M-V_most_negative_donor's_charge_e": -0.63, "ωB97M-V_levels_eV": {"highest filled": -10.452, "lowest empty": 0.773}, "ωB97M-V_dipole_D": 5.71, "ωB97M-V_SMD_solvation_energy_kJ_per_mol": -78.4, "B3LYP-D4_zero_point_energy_kJ_per_mol": 299.2, "symmetry_number": 1, "searched": {"relaxations by the learned potential": 220, "constitutions ranked by DFT": 1, "forms that DFT began to relax": 5}, "its_clusters_with_outer_waters": [{"hydrogen_bonds_given_to_the_outer_waters": 3, "hydrogen_bonds_taken_from_them": 6, "ωB97M-V_charge_on_them_e": 0.05, "ωB97M-V_chemical_potential_less_that_with_no_outer_waters_kJ_per_mol": 4.9}, {"hydrogen_bonds_given_to_the_outer_waters": 4, "hydrogen_bonds_taken_from_them": 5, "ωB97M-V_charge_on_them_e": 0.13, "ωB97M-V_chemical_potential_less_that_with_no_outer_waters_kJ_per_mol": 5.6}, {"hydrogen_bonds_given_to_the_outer_waters": 3, "hydrogen_bonds_taken_from_them": 4, "ωB97M-V_charge_on_them_e": 0.14, "ωB97M-V_chemical_potential_less_that_with_no_outer_waters_kJ_per_mol": -3.9}]}, {"species": "[Hf(C₄H₄O₆)(H₂O)₆]²⁺", "spin": "singlet", "coordination_number": 8, "shape": "square antiprismatic", "bonds_to_the_centre": [{"donor": "alcohol O of C₄H₄O₆", "B3LYP-D4_lengths_Å": [2.01], "ωB97M-V_bond_orders": [0.81]}, {"donor": "carboxyl O of C₄H₄O₆", "B3LYP-D4_lengths_Å": [2.165], "ωB97M-V_bond_orders": [0.51]}, {"donor": "H₂O", "B3LYP-D4_lengths_Å": [2.242, 2.257, 2.286, 2.295, 2.297, 2.298], "ωB97M-V_bond_orders": [0.4, 0.38, 0.36, 0.35, 0.34, 0.35]}], "ωB97M-V_charges_e": {"Hf": 1.78, "C₄H₄O₆": -1.04, "H₂O, on average": 0.21}, "the_ligands'_movable_protons_are_on": {"alcohol O": 1, "carboxyl O": 1}, "most_positive_proton": {"on": "O", "ωB97M-V_charge_e": 0.447, "B3LYP-D4_bond_length_Å": 0.972}, "ωB97M-V_levels_eV": {"highest filled": -10.123, "lowest empty": 0.331}, "ωB97M-V_dipole_D": 29.19, "ωB97M-V_SMD_solvation_energy_kJ_per_mol": -1112.1, "B3LYP-D4_zero_point_energy_kJ_per_mol": 640.1, "symmetry_number": 1, "searched": {"relaxations by the learned potential": 264, "constitutions ranked by DFT": 32, "forms that DFT began to relax": 9}, "other_forms": [{"form": "[Hf(C₄H₄O₆)(H₂O)₅]²⁺", "spin": "singlet", "shape": "dodecahedral", "donors": {"carboxyl O of C₄H₄O₆": 2, "alcohol OH of C₄H₄O₆": 1, "H₂O": 5}, "the_ligands'_movable_protons_are_on": {"alcohol O, bound to the centre": 1, "alcohol O": 1}, "free_energy_above_it_with_no_outer_waters_kJ_per_mol": {"ωB97M-V": -0.6, "PBE0-D3(BJ)": 2.0, "r²SCAN-D4": 5.0, "LC-ωPBE-D3(BJ)": -4.2}}, {"form": "[Hf(C₄H₅O₆)(OH)(H₂O)₆]²⁺", "spin": "singlet", "shape": "dodecahedral", "donors": {"carboxyl O of C₄H₅O₆": 1, "H₂O": 6, "OH": 1}, "the_ligands'_movable_protons_are_on": {"alcohol O": 2, "carboxyl O": 1}, "free_energy_above_it_with_no_outer_waters_kJ_per_mol": {"ωB97M-V": 21.0, "PBE0-D3(BJ)": 21.4, "r²SCAN-D4": 16.7, "LC-ωPBE-D3(BJ)": 27.1}}], "B3LYP-D4_harmonic_wavenumbers_cm⁻¹": "32 46 54 57 92 98 122 124 138 143 162 167 169 177 186 194 200 213 215 237 241 254 259 267 268 284 300 306 308 312 327 334 338 352 368 380 383 407 435 486 494 550 556 593 597 606 626 634 645 683 686 699 778 788 847 898 912 924 1000 1081 1152 1198 1221 1248 1296 1330 1344 1364 1384 1572 1575 1576 1589 1635 1655 1689 1783 3051 3109 3300 3581 3729 3733 3738 3739 3744 3786 3793 3806 3813 3817 3819 3820", "B3LYP-D4_atoms_Å": "Hf 0.000 0.000 0.000; O -1.275 1.595 0.719; C -0.785 2.776 0.931; O -1.425 3.738 1.351; C 0.716 2.869 0.600; O 1.134 1.659 0.047; C 1.524 3.211 1.864; O 1.321 2.233 2.882; C 3.013 3.283 1.511; O 3.801 2.448 2.174; O 3.454 4.051 0.679; H 0.855 3.701 -0.111; H 1.224 4.207 2.222; O 1.151 -0.021 -1.976; O -0.219 -2.153 -0.773; O -1.428 0.444 -1.690; O -1.969 -0.929 0.730; O 2.001 -1.043 0.418; O 0.226 -0.126 2.227; H 1.063 2.659 3.714; H 3.250 1.928 2.799; H 1.422 -0.831 -2.438; H 1.884 0.613 -2.042; H -1.012 -2.414 -1.271; H 0.530 -2.632 -1.163; H -2.375 0.532 -1.491; H -1.354 -0.050 -2.523; H -2.474 -0.362 1.337; H -1.936 -1.811 1.138; H 2.097 -1.681 1.144; H 2.510 -1.401 -0.329; H 0.547 -0.914 2.693; H 0.685 0.671 2.603", "forms_compared_with_outer_waters": {"about": "Each is from its own search, and as DFT left it. Their free energies are by ωB97M-V and the learned potential's vibrations, and are unsure by about 10 kJ/mol. ", "forms": [{"form": "[Hf(C₄H₄O₆)(H₂O)₆]²⁺", "spin": "singlet", "shape": "square antiprismatic", "donors": {"carboxyl O of C₄H₄O₆": 1, "alcohol O of C₄H₄O₆": 1, "H₂O": 6}, "the_ligands'_movable_protons_are_on": {"alcohol O": 1, "carboxyl O": 1}, "free_energy_kJ_per_mol": 0}, {"form": "[Hf(C₄H₄O₆)(H₂O)₅]²⁺", "spin": "singlet", "shape": "dodecahedral", "donors": {"carboxyl O of C₄H₄O₆": 2, "alcohol OH of C₄H₄O₆": 1, "H₂O": 5}, "the_ligands'_movable_protons_are_on": {"alcohol O, bound to the centre": 1, "alcohol O": 1}, "free_energy_kJ_per_mol": 10}, {"form": "[Hf(C₄H₅O₆)(OH)(H₂O)₆]²⁺", "spin": "singlet", "shape": "dodecahedral", "donors": {"carboxyl O of C₄H₅O₆": 1, "H₂O": 6, "OH": 1}, "the_ligands'_movable_protons_are_on": {"alcohol O": 2, "carboxyl O": 1}, "free_energy_kJ_per_mol": 39}]}, "its_clusters_with_outer_waters": [{"hydrogen_bonds_given_to_the_outer_waters": 11, "hydrogen_bonds_taken_from_them": 3, "ωB97M-V_charge_on_them_e": 0.71, "B3LYP-D4_bonds_to_the_centre_Å": {"alcohol O of C₄H₄O₆": [2.025], "carboxyl O of C₄H₄O₆": [2.211], "H₂O": [2.208, 2.241, 2.272, 2.274, 2.3, 2.343]}, "ωB97M-V_chemical_potential_less_that_with_no_outer_waters_kJ_per_mol": -66.1}], "the_first_cluster's_B3LYP-D4_atoms_Å": "Hf 0.000 0.000 0.000; O -1.269 1.510 0.999; C -0.934 2.747 0.964; O -1.552 3.664 1.529; C 0.334 3.017 0.144; O 0.744 1.829 -0.450; C 1.448 3.594 1.039; O 1.742 2.743 2.134; C 2.715 3.774 0.197; O 3.783 3.137 0.655; O 2.755 4.440 -0.820; H 0.091 3.783 -0.614; H 1.145 4.592 1.395; O 0.539 -0.031 -2.279; O 0.096 -2.200 -0.664; O -1.891 -0.134 -1.132; O -1.322 -1.147 1.400; O 2.189 -0.582 -0.178; O 0.919 0.198 2.070; H 1.532 3.208 3.000; H 3.514 2.677 1.484; H 0.560 -0.935 -2.634; H 1.434 0.355 -2.453; H -0.737 -2.713 -0.553; H 0.789 -2.745 -0.201; H -2.739 -0.031 -0.608; H -1.968 0.429 -1.949; H -1.986 -0.675 1.954; H -1.740 -1.992 1.088; H 2.716 -0.899 0.589; H 2.753 -0.058 -0.791; H 0.299 0.121 2.846; H 1.314 1.111 2.142; O -0.990 2.578 5.348; H -0.815 1.642 5.084; H -1.111 2.566 6.310; O 1.130 3.981 4.358; H 1.848 3.962 5.008; H 0.377 3.496 4.782; O -3.186 0.099 2.972; H -3.854 -0.350 3.513; H -3.243 1.077 3.193; O -0.411 -5.177 1.664; H 0.422 -4.695 1.449; H -0.477 -5.153 2.631; O -1.712 1.398 -3.320; H -2.131 1.074 -4.132; H -0.795 1.067 -3.355; O 2.964 -1.671 2.182; H 2.296 -1.025 2.495; H 3.737 -1.584 2.760; O 1.786 -3.731 0.787; H 2.276 -3.096 1.362; H 2.466 -4.241 0.319; O 3.111 0.909 -2.258; H 3.798 0.654 -2.894; H 3.219 1.865 -2.121; O -0.664 0.087 4.255; H -0.475 -0.677 4.821; H -1.583 -0.043 3.928; O -2.067 -3.486 0.374; H -2.935 -3.834 0.123; H -1.587 -4.198 0.875; O -3.154 2.702 3.545; H -2.657 3.077 2.777; H -2.499 2.737 4.277; O -4.129 0.173 0.276; H -3.890 0.134 1.229; H -4.772 -0.540 0.145"}], "run_times": ["a search by a learned potential (OrbMol-v2, with a cheap continuum), with single points by B3LYP-D4 in C-PCM water in PySCF, 2 runs (3 to 23 atoms): 18 to 233 s each on 8 vCPUs (AMD EPYC).", "relaxation of the likeliest forms by B3LYP-D4 in C-PCM water, in PySCF, 2 runs (16 to 23 atoms): 200 to 755 s each on 8 vCPUs (AMD EPYC).", "a search by a learned potential (OrbMol-v2, with a cheap continuum), with single points and forces by B3LYP-D4 in C-PCM water in PySCF (26 atoms): 287 s on 8 vCPUs (AMD EPYC).", "relaxation of the likeliest forms by B3LYP-D4 in C-PCM water, in PySCF (3 atoms): 17 s on 4 vCPUs (AMD EPYC).", "vibrations by B3LYP-D4 in C-PCM water, in PySCF (3 atoms): 5 s on 4 vCPUs (AMD EPYC).", "def2-TZVPD single points in PySCF, in four functionals in SMD water, and in ωB97M-V also in C-PCM and a vacuum, 9 runs (3 to 23 atoms): 11 to 633 s each on 4 vCPUs (AMD EPYC).", "vibrations by B3LYP-D4 in C-PCM water, in PySCF, 5 runs (16 to 30 atoms): 182 to 1,555 s each on 16 vCPUs (AMD EPYC, Intel Xeon).", "a search of outer waters by a learned potential (OrbMol-v2, with a cheap continuum), 10 runs (52 to 72 atoms): 627 to 2,187 s each on 32 vCPUs (AMD EPYC, Intel Xeon).", "relaxation with outer waters by B3LYP-D4 in C-PCM water, in PySCF, 11 runs (52 to 59 atoms): 500 to 1,274 s each on 16 vCPUs (AMD EPYC, Intel Xeon).", "a search of outer waters by a learned potential (OrbMol-v2, with a cheap continuum), with a closed-shell stand-in for the centre, 7 runs (56 to 72 atoms): 1,150 to 2,873 s each on 32 vCPUs (AMD EPYC, Intel Xeon).", "def2-TZVPD single points in PySCF, in three functionals in SMD water, 5 runs (52 to 56 atoms): 994 to 1,495 s each on 16 vCPUs (AMD EPYC, Intel Xeon).", "def2-TZVPD single points in PySCF, in three functionals in SMD water, 3 runs (59 to 66 atoms): 909 to 1,282 s each on 32 vCPUs (AMD EPYC, Intel Xeon).", "vibrations with outer waters by B3LYP-D4 in C-PCM water, in PySCF, 17 runs (52 to 69 atoms): 1,365 to 3,918 s each on 32 vCPUs (AMD EPYC, Intel Xeon).", "a search by a learned potential (OrbMol-v2, with a cheap continuum), with single points by B3LYP-D4 in C-PCM water in PySCF (16 atoms): 230 s on 16 vCPUs (AMD EPYC).", "a search by a learned potential (OrbMol-v2, with a cheap continuum), with single points and forces by B3LYP-D4 in C-PCM water in PySCF (36 atoms): 1,413 s on 16 vCPUs (AMD EPYC).", "relaxation of the likeliest forms by B3LYP-D4 in C-PCM water, in PySCF (36 atoms): 1,483 s on 16 vCPUs (Intel Xeon).", "def2-TZVPD single points in PySCF, in four functionals in SMD water, and in ωB97M-V also in C-PCM and a vacuum, 3 runs (30 to 33 atoms): 1,242 to 2,468 s each on 8 vCPUs (AMD EPYC).", "def2-TZVPD single points in PySCF, in four functionals in SMD water, and in ωB97M-V also in C-PCM and a vacuum (36 atoms): 962 s on 16 vCPUs (Intel Xeon).", "vibrations by B3LYP-D4 in C-PCM water, in PySCF, 2 runs (33 to 36 atoms): 1,240 to 2,237 s each on 32 vCPUs (AMD EPYC).", "relaxation with outer waters by B3LYP-D4 in C-PCM water, in PySCF, 6 runs (66 to 72 atoms): 1,408 to 2,513 s each on 32 vCPUs (AMD EPYC, Intel Xeon).", "def2-TZVPD single points in PySCF, in three functionals in SMD water, 2 runs (69 to 72 atoms): 1,398 to 2,538 s each on 60 vCPUs (Intel Xeon)."]}